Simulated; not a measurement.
{"formula": "Li2Mn2(SO4)3", "space_group": "C2/c", "property": "relaxed structure and formation energy", "method": {"name": "r²SCAN+U (U = 1.7 eV on Mn)", "program": "dft", "known_error": "On oxides and halides with a U in our tests, it missed measured formation enthalpies by 0.03 eV per atom and volumes by 1% on average. Its competing phases and elements may have used any of our builds. Put on one zero, their energies agreed within 0.13 meV per atom in nine of ten, but about one magnetic run in fifty ended in another state."}, "notes": ["A learned potential took the relaxation's first steps, and DFT finished it. No distortion of lower symmetry was looked for, except any that an order of spins or orbitals brings, so the crystal may be unstable against one.", "The hull is built from a list of measured and predicted phases of these elements, in the same method. Most of those were relaxed by a learned potential and then loosely by DFT, which in a few left the potential's cell as it was.", "The energies of the metals with a U, and of O₂, F₂ and Cl₂, each have a shift that is fitted to measured formation enthalpies.", "A label such as S1 counts that element's sites, in the structure's order.", "The formation energy is relative to bcc Li, Mn's fitted energy, orthorhombic S₈ and O₂'s fitted energy.", "The relaxed crystal is itself among the listed phases, one from the Materials Project.", "In our tests on oxides of divalent Mn or Ni, the gap in r²SCAN with a U was mostly too narrow, by up to 1.8 eV.", "r²SCAN+U can choose the wrong magnetic order, or give one to a crystal that really has none."], "caution": "Some of these results are doubtful; see the notes after them.", "values": {"formation_energy_eV_per_atom": -1.94, "energy_above_hull_meV_per_atom": 13, "band_gap_eV": 5.25, "gap_is_direct": false, "least_direct_gap_eV": 5.27, "density_g_per_cm3": 2.97, "volume_Å3_per_atom": 12.1, "magnetic_order": "antiferromagnetic", "kind_of_order_is_decided_in_this_method": true, "net_moment_μB_per_formula_unit": 0.0, "dimensions_of_bonding": 3, "is_polar": false, "nearest_neighbours_Å": {"S–O": 1.46, "Li–O": 1.97, "Mn–O": 2.09}, "neighbours": {"Li": "5 O (4 at 1.97 to 2.13 and 1 at 2.52 Å) [1 more O at 3.02 Å]", "Mn": "6 O at 2.09 to 2.28 Å [MnO₆ octahedron, angles 72 to 105°]", "S1 and S2": "4 O at 1.46 to 1.51 Å", "O1 and O2": "1 S at 1.46 Å and 1 Mn at 2.09 Å (S–O–Mn 149 to 161°)", "O3 and O4": "1 S at 1.48 to 1.49 Å, 1 Li at 2.07 to 2.13 Å and 1 Mn at 2.18 to 2.21 Å", "O5": "1 S at 1.47 Å and 2 Li at 1.97 and 1.98 Å", "O6": "1 S at 1.51 Å, 2 Mn at 2.22 and 2.28 Å and 1 Li at 2.52 Å"}, "shortest_distances_of_other_pairs_Å": {"Li–Li": 2.88, "Li–Mn": 3.39, "Mn–Mn": 3.63}, "lowest_mixture_of_other_formulas": [{"formula": "Li2Mn(SO4)2", "space_group": "P2_1/c", "share_of_atoms": 0.684, "formation_energy_eV_per_atom": -2.003}, {"formula": "MnSO4", "space_group": "Cmcm", "share_of_atoms": 0.316, "formation_energy_eV_per_atom": -1.848, "structure_is_from": "the Materials Project"}], "energy_above_that_mixture_meV_per_atom": 13}, "structure": {"cell": {"a": 13.268, "b": 8.803, "c": 8.8, "beta": 116.5}, "sites": [["Li", "8f", 0.2262, 0.1028, 0.0473], ["Mn", "8f", 0.1176, 0.2512, 0.5143], ["S", "4e", 0, 0.9352, 0.25], ["S", "8f", 0.1495, 0.3964, 0.1815], ["O", "8f", 0.0285, 0.3789, 0.1192], ["O", "8f", 0.0607, 0.1599, 0.6819], ["O", "8f", 0.0849, 0.0313, 0.387], ["O", "8f", 0.1832, 0.4415, 0.6964], ["O", "8f", 0.1901, 0.3158, 0.0732], ["O", "8f", 0.2066, 0.3349, 0.3603]], "relaxed_in": "r²SCAN+U (U = 1.7 eV on Mn)", "before_relaxation": {"source": "a calculated one from the Materials Project", "space_group": "C2/c", "cell": {"a": 13.442, "b": 8.895, "c": 8.919, "beta": 116.46}, "sites": [["Li", "8f", 0.2319, 0.1016, 0.0528], ["Mn", "8f", 0.1173, 0.2479, 0.5153], ["S", "4e", 0, 0.9384, 0.25], ["S", "8f", 0.1485, 0.395, 0.1803], ["O", "8f", 0.0287, 0.3728, 0.119], ["O", "8f", 0.0565, 0.1562, 0.6763], ["O", "8f", 0.0871, 0.034, 0.3827], ["O", "8f", 0.1778, 0.4421, 0.6915], ["O", "8f", 0.1908, 0.3154, 0.0749], ["O", "8f", 0.2068, 0.3372, 0.3597]]}}, "notes_on_the_results": {"notes": ["Through its 5 O, Li shares edges with 1 Li, 1 Mn and 1 S, and corners with 2 Mn and 3 S. Through its 6 O, Mn shares edges with 1 Li and 1 Mn, and corners with 2 Li and 6 S. Through its 4 O, S1 shares corners with 2 Li and 4 Mn. Through its 4 O, S2 shares an edge with 1 Li, and corners with 2 Li and 4 Mn.", "Another structure of this formula, one from the Materials Project in space group Pbcn, lies 4 meV per atom below the crystal, which counts as a tie, and its volume is about 5% larger.", "In rougher runs, whose k-points may differ, another magnetic order lies only 1.3 meV per Mn above the one that is given, and has a gap in r²SCAN+U that is about 0.4 eV narrower.", "Occupations of the d shells' natural orbitals, out of 1 for each spin, with U = 1.7 eV on Mn: Mn, majority 1.00 × 3, 0.99 × 2 and minority 0.08, 0.07, 0.02 × 3.", "The band gap is indirect, from the zone-boundary point k = (0, 0, 0.5) to Γ. The least direct gap lies at Γ. Here k is in the reciprocal axes of the conventional cell."]}, "run_times": {"relaxation_and_ground_state": ["The learned potential PET-OMat, first guess at the structure, which DFT may not use (38 atoms): 13 s on 4 vCPUs (AMD EPYC).", "r²SCAN+U single point, 16 runs (spin-polarised): from 10 s (38 atoms, 24 k-points, light settings) to 55 s (38 atoms, 96 k-points) on 16 vCPUs, summing to 6.1 min.", "r²SCAN+U relaxation (38 atoms, 24 k-points, spin-polarised, 6 steps): 23 s on 16 vCPUs (Intel Xeon).", "r²SCAN+U single point with band energies, 2 runs (38 atoms, 96 k-points, spin-polarised): 85 s (bands at 36 k-points) and 2.0 min (bands at 66 k-points) on 16 vCPUs (Intel Xeon).", "Together these used 2.6 vCPU-hours."]}}